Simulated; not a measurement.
{"formula": "UO3", "space_group": "Pm-3m", "property": "point defect", "of": {"defect": "Ta on U's site"}, "method": {"name": "DD-RSH-CAM supercell at one k-point, with the atoms held where r²SCAN left them after a search in PBEsol, and corrected for its size", "program": "VASP 6.6.1, with our DFT code for the band gap and the permittivities, and pydefect 0.10.1 for the correction", "known_error": "Four deep acceptors' levels were 0.4 to 1.2 eV deeper than measured."}, "notes": ["Where Ta has a partly filled d or f shell, its levels are less sure, since its structures and spins come from semilocal functionals, and a hybrid too can misplace such a shell. Much of the conduction-band bottom lies on U, whose 5f levels r²SCAN misplaces, so the defect's levels are less sure than usual.", "Only the nearest neighbours are listed, so longer bonds may be left out.", "Spin–orbit coupling is left out, though it is strong in the 5d shell of Ta, so any level or spin that involves that shell is less sure.", "The remaining notes are on the crystal's structure and ground state.", "A real form can lie above another if it is made at high pressure or temperature. DFT can also misrank two forms, as r²SCAN puts rutile above anatase, and hcp Co above bcc.", "Where empty 5f levels set the gap, that in r²SCAN can be far narrower than a hybrid functional's, and we haven't tested it against measurement.", "With spin–orbit coupling a gap in r²SCAN is usually too narrow, so it needn't be nearer the real one than the gap without."], "caution": "Some of these results are doubtful; see the notes after them.", "values": {"host_band_gap_eV": 4.54, "stable_charges": null, "transition_levels": [{"charges": "+2/0", "above_valence_band_eV": null, "below_conduction_band_eV": null}, {"charges": "0/-1", "above_valence_band_eV": 3.91, "below_conduction_band_eV": 0.62}]}, "structure": {"cell": {"a": 4.14}, "sites": [["U", "1a", 0, 0, 0], ["O", "3d", 0.5, 0, 0]], "relaxed_in": "r²SCAN", "starting_structure": "a measured one from the Crystallography Open Database"}, "ground_state": {"method": "r²SCAN", "program": "our DFT code", "energy_above_hull_meV_per_atom": 19, "magnetic_order": "none"}, "notes_on_the_results": {"notes": ["The perfect crystal gains by a distortion that a defect or a carrier set off in another calculation, so it is probably unstable at 0 K, and these numbers are for the undistorted form.", "Charges from +3 to −1 were calculated, in a supercell of 48 atoms whose images lie 10.1 Å apart. There, at one mean-value k-point, away from Γ, VASP relaxed 15 defect structures with PBEsol, and then, with r²SCAN, the best at each charge that the defect held. A relaxation stops, often at its first step in the second functional, once it is predicted to gain under 4 meV more in the first or 8 meV in the second, and that gain is counted. One that runs out of steps may have up to 50 meV left. The size correction (after Kumagai and Oba) uses a static permittivity of 23.", "VASP then ran DD-RSH-CAM on four of the defect's structures and on the perfect cell, with the atoms held. Those are the states that were stable in r²SCAN or might become so, with any other spin that lay lowest in PBEsol but that neither of the two could hold, and the hybrid hasn't tested any other charge. The valence-band top is the perfect cell's highest level, moved by r²SCAN's step from its k-point to the true top, and the gap of 4.5 eV is DD-RSH-CAM's by our DFT code. These values leave out spin–orbit coupling, which narrows the ground state's gap by 0.84 eV. DD-RSH-CAM's share of exact exchange falls from 100% at short range to 17% at long range, which is the inverse of the crystal's electronic permittivity, and is half way between at 0.4 Å. Where a band edge is made of f levels, DD-RSH-CAM's gap can be far too wide. In our tests of CeO₂ and ThO₂, whose f shells are empty, it is 5.0 and 7.3 eV, where HSE06 gives 3.6 and 6.1.", "At a charge of +1 it was run only without spin, between two states that have spin. So a lower state there may have been missed, and the level that skips it isn't settled.", "As the Fermi level rises through the gap, the defect's charge seems to go from +2 to 0, then −1. (+2/0) isn't settled, and came out 1.76 eV above the valence-band top and 2.78 eV below the conduction-band bottom. It takes more than one electron at once (negative U), and there the charge +1 lies 0.20 eV higher. (0/−1) lies 3.91 eV above the valence-band top and 0.62 eV below the conduction-band bottom.", "Counting from the valence-band top, the study from r²SCAN's energies, in HSE06's gap of 3.2 eV, has (+2/+1) at 0.95 eV; (+1/−1) at 0.98 eV. That puts (+2/+1) 2.30 eV and (+1/−1) 2.26 eV below HSE06's conduction-band bottom. Not all of that study's levels are settled.", "At a charge of −1, it has 6 O at 1.99 to 2.02 Å, where U had 6 O at 2.07 Å. At a charge of 0, with one unpaired electron and 70% of the atoms' spin on one O, it has 6 O at 1.89 to 2.06 Å, where U had 6 O at 2.07 Å. At a charge of +2, with one unpaired electron and 92% of the atoms' spin on two O, it has 6 O at 1.82 to 2.21 Å, where U had 6 O at 2.07 Å, and lies 0.4 Å off the site, and 2 O atoms have moved 0.8 to 0.9 Å off their sites, and two O have formed a bond of 1.33 Å.", "At a charge of +2, DD-RSH-CAM leaves a force of 2.1 eV/Å, net of any in the perfect cell, on an atom, so that state might gain up to some tenths of an eV by relaxing.", "The remaining notes are on the crystal's structure and ground state.", "The crystal lies 19 meV per atom above another structure of this formula, one from our own calculations in space group I4/mmm."]}, "run_times": {"this_property": ["Our DFT code, r²SCAN DFPT permittivity and Born charges with their ground state (4 atoms, 256 k-points, 256-point k-mesh for the field's response in a reduced basis, 800-point k-mesh for the sum of the electric susceptibility): 34 s on 4 vCPUs (AMD EPYC).", "Our DFT code, RPA@r²SCAN dielectric matrix at one q-point with its ground state (4 atoms, 2×2×2 k-mesh, 637 empty bands, 150 eV screening cutoff): 7 s on 4 vCPUs (Intel Xeon).", "Our DFT code, DD-RSH-CAM single point (4 atoms, 128 k-points): 18 s on 16 vCPUs (Intel Xeon).", "Our DFT code, r²SCAN single point (4 atoms, 128 k-points): 2 s on 4 vCPUs (AMD EPYC).", "Our DFT code, HSE06 single point (4 atoms, 128 k-points): 5 s on 16 vCPUs (Intel Xeon).", "Our DFT code, r²SCAN single point with band energies (4 atoms, 256 k-points, bands at 4 k-points): 6 s on 4 vCPUs (Intel Xeon).", "Our DFT code, r²SCAN DFPT Γ-point phonons, permittivity and Born charges with their ground state (4 atoms, 256 k-points, 256-point k-mesh for the field's response in a reduced basis, 800-point k-mesh for the sum of the electric susceptibility): 91 s on 4 vCPUs (Intel Xeon).", "pydefect, finite-size charge corrections, 25 runs: 2 to 3 s each on 4 vCPUs, summing to 53 s.", "Its runs, timed or not, include those on the perfect crystal, and the semilocal search for the defect's structures."]}}